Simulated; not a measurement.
{"formula": "Zr4Os2N", "space_group": "Fd-3m", "property": "orbital make-up of the electronic states", "method": {"name": "r²SCAN, with Löwdin's projections of the states", "program": "our DFT code", "known_error": "In our tests on 61 crystals, our DFT code and VASP agreed within 0.05 eV on a centre and 1 point on a share nine times in ten, but another choice of orbitals often changes a share by 10 to 60% of itself, and typically moves a centre by 0.1 eV, or by 0.3 for an early metal's d and 0.7 for a metal's p."}, "notes": ["Our DFT code projects the states on free atoms' orbitals, made orthogonal by Löwdin's method, and our own script averages over energy, so counts and shares are approximate.", "A shell's centre is the mean energy of the middle 80% of its filled states, over all its element's atoms, and its marks are the means around their 10% and 90% points. Its count includes its share of the bonds, so a formally empty shell has one too.", "What a shell has below the lowest energy that is counted, as in the 2s bands of N, O and F, is left out, so its count can be short.", "Energies are from the Fermi level, and states are counted down to −12 eV. A shell may have gaps between its marks, so its centre is a mean and needn't be a level. Weight in a distant band can pull a mark far out, and the centre too.", "Densities of states are of both spins, and are converged to about 5%, except beside narrow peaks and in dips. Those at the Fermi level are averaged over about 0.1 eV, so beside a steep edge they take in its tail.", "The rest of the states lies in shells that aren't named, such as most elements' outer s, or in no orbital, as between the atoms. Most metals' empty p shells aren't projected on, so their neighbours' counts and shares take in part of that weight.", "These states are calculated without spin–orbit coupling, which would split Os 5d."], "structure": {"origin_choice": 2, "cell": {"a": 12.39}, "sites": [["Zr", "16c", 0, 0, 0], ["Zr", "48f", 0.4399, 0.125, 0.125], ["Os", "32e", 0.2113, 0.2113, 0.2113], ["N", "16d", 0.5, 0.5, 0.5]], "relaxed_in": "r²SCAN", "starting_structure": "a calculated one from the Materials Project"}, "values": {"filled_shells": {"Zr 4d": {"electrons_per_atom": 2.9, "centre_eV": -2.62, "lower_mark_eV": -5.0, "upper_mark_eV": -0.6}, "Os 5d": {"electrons_per_atom": 7.0, "centre_eV": -2.57, "lower_mark_eV": -4.2, "upper_mark_eV": -1.1}, "N 2p": {"electrons_per_atom": 4.1, "centre_eV": -4.59, "lower_mark_eV": -5.7, "upper_mark_eV": -2.8}}, "states_at_the_fermi_level_per_eV_per_atom": 0.33, "mean_states_per_eV_per_atom_in_ranges_from_the_fermi_level": {"−1.5 to 0 eV": 0.64, "−0.3 to 0 eV": 0.48, "0 to 0.3 eV": 0.51, "0 to 1.5 eV": 0.74}, "shares_at_the_fermi_level_percent": {"Zr 4d": 48, "Os 5d": 26, "N 2p": 1, "the rest": 25}, "states_at_the_fermi_level_per_eV_per_atom_of_its_element": {"Zr 4d": 0.28, "Os 5d": 0.3, "N 2p": 0.024}}, "ground_state": {"method": "r²SCAN", "program": "our DFT code", "energy_above_hull_meV_per_atom": 32, "magnetic_order": "none"}, "notes_on_the_results": {"notes": ["Within 1.5 eV of the Fermi level the density of states, per eV and atom and averaged over about 0.1 eV, is highest (1.14) at +1.15 eV. Within 1.5 eV of the Fermi level it is lowest (0.33) at the Fermi level.", "The remaining notes are on the crystal's structure and ground state.", "Spin–orbit coupling takes the ground state's density of states at the Fermi level from 0.33 to 0.41 per eV per atom."]}, "run_times": {"this_property": ["Our DFT code, r²SCAN single point with density of states (28 atoms, 5×5×5 k-mesh, 9×9×9 k-mesh for the density of states): 35 s on 16 vCPUs (Intel Xeon)."]}}